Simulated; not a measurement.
{"formula": "SrFePu2N4", "space_group": "Cmcm", "property": "electric field gradients and quadrupole couplings", "method": {"name": "r²SCAN", "program": "dft", "known_error": "In our tests on 74 crystals, none a known magnet or with a U, 83 quadrupole couplings lay typically 10% from the measured ones, but small ones can be far off, and in four salts with nearly degenerate d orbitals Fe's Mössbauer splittings were mostly 1.6 to 3 times too large."}, "notes": ["The gradients are for atoms at rest. Vzz is the tensor's principal value of largest size. A coupling is the size of eQVzz/h, for the isotope's tabulated quadrupole moment Q (Stone, IAEA, INDC(NDS)-0833, 2021). A site's number counts its element's sites in the structure's order.", "Spin–orbit coupling is left out, which can move the gradients at and beside Pu. In our tests it moved some heavy elements' by next to nothing, and Bi's in Bi₂Se₃ by over half.", "The gradients are those of the magnetic state, whose order, uneven filling of the orbitals or slight distortion can give a site a gradient or an asymmetry that the structure's symmetry forbids. Where it makes a site's atoms differ, the largest is given. An NQR line leaves out the hyperfine field of that order, which would split it.", "The remaining notes are on the crystal's structure and ground state.", "A partly filled 5f shell has several states in r²SCAN, and a calculation can end in one that is up to 0.1 eV per atom above the lowest, with another gap and another ranking of the magnetic orders. In our tests, r²SCAN's volumes for metals with moments on plutonium ran from 6% too small to 10% too large.", "The ground state's moments on plutonium are the spins alone, without the orbital moments that spin–orbit coupling brings. The real moments on plutonium, and their order, may be quite different, and in many such metals they vanish.", "DFT can miss strong correlation in the 5f bands of plutonium, so the real states at the Fermi level may be quite different.", "r²SCAN can give a metal moments that are too large, or that the real one lacks, and can choose the wrong order."], "caution": "Some of these results are doubtful; see the notes after them.", "structure": {"cell": {"a": 3.524, "b": 11.688, "c": 11.572}, "sites": [["Sr", "4c", 0, 0.1015, 0.25], ["Fe", "4c", 0, 0.8359, 0.25], ["Pu", "8f", 0, 0.3694, 0.0524], ["N", "4a", 0, 0, 0], ["N", "4c", 0, 0.4219, 0.25], ["N", "8f", 0, 0.2563, 0.6111]], "relaxed_in": "r²SCAN", "starting_structure": "a calculated one from the Alexandria database"}, "values": {"sites": {"Sr": {"Vzz_1e21_V_per_m2": -3.14, "asymmetry": 0.27, "isotope": "87Sr", "quadrupole_coupling_size_MHz": 23.1, "highest_NQR_line_MHz": 3.84}, "Fe": {"Vzz_1e21_V_per_m2": 9.27, "asymmetry": 0.75}, "Pu": {"Vzz_1e21_V_per_m2": null}, "N1": {"Vzz_1e21_V_per_m2": 3.67, "asymmetry": 0.01, "Vzz_axis": "at 89° to its shortest bond (to Pu)", "isotope": "14N", "quadrupole_coupling_size_MHz": 1.81, "highest_NQR_line_MHz": 1.37}, "N2": {"Vzz_1e21_V_per_m2": -1.99, "asymmetry": 0.53, "Vzz_axis": "along c", "isotope": "14N", "quadrupole_coupling_size_MHz": 0.981, "highest_NQR_line_MHz": 0.867}, "N3": {"Vzz_1e21_V_per_m2": 0.92, "asymmetry": 0.53, "Vzz_axis": "at 74° to its shortest bond (to Fe)", "isotope": "14N", "quadrupole_coupling_size_MHz": 0.456, "highest_NQR_line_MHz": 0.402}}}, "ground_state": {"method": "r²SCAN", "program": "dft", "energy_above_hull_meV_per_atom": 1, "magnetic_order": "antiferromagnetic"}, "notes_on_the_results": {"notes": ["In 10²¹ V/m², Vzz comes out as +25.2 (asymmetry 0.34) at Pu. That isn't given as a value, since the f shell may be partly filled, and this calculation can't be relied on for which of its orbitals are filled.", "By Löwdin's projections, N1's p orbital along the axis of Vzz holds 1.26 electrons, and the two across it 1.36 each on average; N2's p orbital along the axis of Vzz holds 1.39 electrons, and the two across it 1.39 each on average; N3's p orbital along the axis of Vzz holds 1.35 electrons, and the two across it 1.37 each on average. These counts move charge from anions to cations, so they compare only between sites with like neighbours, and to about 0.03 electron. In our tests an imbalance of under 0.2 electron followed the gradient poorly.", "At Sr and Fe, a coarser mesh of k-points may change the gradient by up to a quarter, or by 0.04 × 10²¹ V/m² where it is small.", "The remaining notes are on the crystal's structure and ground state.", "Without a U, r²SCAN may turn an insulating nitride with moments into a metal: in our tests HSE06 opened a gap of over 0.3 eV in 12 of 40 such metals."]}, "run_times": {"this_property": ["r²SCAN single point with electric field gradients, 2 runs (32 atoms, spin-polarised): 3.1 min (108 k-points) and 3.7 min (264 k-points) on 16 vCPUs (Intel Xeon).", "r²SCAN single point (32 atoms, 180 k-points, spin-polarised): 4.3 min on 16 vCPUs (Intel Xeon).", "Together these used 3.0 vCPU-hours."]}}